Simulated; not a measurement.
{"formula": "Bi3MnSe6", "space_group": "R3", "property": "Bader charges", "method": {"name": "r²SCAN+rVV10, with Bader's analysis of the density", "program": "our DFT code", "known_error": "In our tests on over 100 crystals, our DFT code's and VASP's mean charges of an element differed by 0.01 e in the median, and by about 0.3 e at most, in perchlorates, where our DFT code's match a calculation with all the electrons."}, "notes": ["A Bader charge is not an oxidation state: in a salt it's usually smaller, and in an alloy it also counts how the atoms share the space.", "Our own script averages the atoms' charges, and gives any maximum of the density on a bond between two like atoms of a non-metal or metalloid to those atoms.", "Electrons between the atoms, as in an electride, count as an atom's unless the density has a maximum there.", "The values leave out spin–orbit coupling.", "The remaining notes are on the crystal's structure and ground state.", "Without a U, r²SCAN+rVV10 can turn an insulating sulfide or selenide with moments into a metal, as r²SCAN did GaV₄S₈ in our tests, though most such metals had no gap in HSE06 either.", "r²SCAN+rVV10 can give a metal moments that are too large, or that the real one lacks, and can choose the wrong order."], "caution": "The crystal's structure or ground state is in some doubt; see the notes after the results.", "structure": {"cell": {"a": 7.137, "c": 18.988}, "sites": [["Bi", "3a", 0, 0, 0], ["Bi", "3a", 0, 0, 0.1991], ["Bi", "3a", 0, 0, 0.4889], ["Mn", "3a", 0, 0, 0.6903], ["Se", "9b", 0.006, 0.3813, 0.4286], ["Se", "9b", 0.0608, 0.6859, 0.2692]], "relaxed_in": "r²SCAN+rVV10", "starting_structure": "a calculated one from the Alexandria database"}, "values": {"mean_charges_e": {"Bi": 1.17, "Mn": 1.2, "Se": -0.78}, "mean_basin_volumes_Å3": {"Bi": 24.6, "Mn": 11.6, "Se": 32.3}}, "ground_state": {"method": "r²SCAN+rVV10", "program": "our DFT code", "energy_above_hull_meV_per_atom": 100, "magnetic_order": "ferromagnetic"}, "notes_on_the_results": {"notes": ["The remaining notes are on the crystal's structure and ground state.", "The Mn ions lie on a symmetry axis and, by a rough count from the net moment, may have their d level partly filled. Uniform strains that split it led to no clearly lower state, but no run started from a Jahn–Teller distortion that alternates from ion to ion. So r²SCAN+rVV10 could have missed a gap that needs such a distortion, or an order of the orbitals or charges."]}, "run_times": {"this_property": ["Our DFT code, r²SCAN+rVV10 single point with Bader charges (10 atoms, 400 k-points, spin-polarised): 83 s on 16 vCPUs (AMD EPYC)."]}}